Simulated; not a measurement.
{"formula": "Al2O3", "space_group": "Pbcn", "property": "spin–orbit splittings at the band edges", "method": {"name": "r²SCAN with spin–orbit coupling", "program": "dft", "known_error": "In our tests on 11 semiconductors with no atom heavier than tellurium, r²SCAN's split-off energies were typically 5% under the measured ones (in Carrier and Wei, arXiv:cond-mat/0403409), while its gaps are usually too narrow, and its spin splittings have had only one test against measurement (Sakano et al., arXiv:1205.3005)."}, "notes": ["The bands, and so the gap, were made self-consistent with spin–orbit coupling, with no atom moved.", "The crystal has an inversion, which with time reversal keeps every level twofold, so no band's spins are split.", "The remaining notes are on the crystal's structure and ground state.", "The gap in r²SCAN is typically 20 to 30% too narrow, by our tests."], "structure": {"cell": {"a": 7.018, "b": 4.798, "c": 4.939}, "sites": [["Al", "8d", 0.1093, 0.2479, 0.031], ["O", "4c", 0, 0.9501, 0.25], ["O", "8d", 0.1541, 0.393, 0.3981]], "relaxed_in": "r²SCAN", "starting_structure": "a calculated one from the Materials Project"}, "values": {"r²SCAN_gap_without_the_coupling_eV": 6.57, "r²SCAN_gap_with_the_coupling_eV": 6.56, "valence_top_at": "Γ", "conduction_bottom_at": "Γ", "valence_spin_splitting_meV": 0, "valence_spin_splitting_coefficient_α_eV_Å": 0, "conduction_spin_splitting_meV": 0, "conduction_spin_splitting_coefficient_α_eV_Å": 0}, "measured": ["Measured on Al2O3 (sapphire, R-3c): band gap 9.0 eV.", "Measured on Al2O3 (phase not stated): band gap 8.8 eV.", "Measured on Al2O3 (phase not stated): band gap 8.86 eV."], "ground_state": {"method": "r²SCAN", "program": "dft", "energy_above_hull_meV_per_atom": 101, "magnetic_order": "none"}, "notes_on_the_results": {"notes": ["Without the coupling, the valence edge at Γ has three levels within 189 meV. With it, the second pair of levels there lies 163 meV lower than the first, and the third 197 meV lower. The closest fit to one threefold level has a split-off energy of 37 meV. That doesn't count as a value, since unrelated levels can fit so small an energy by chance.", "Without the coupling, the conduction edge isn't a threefold level that lies clear of the other bands, so it gets no split-off energy.", "The remaining notes are on the crystal's structure and ground state.", "The crystal lies 101 meV per atom above another structure of this formula, a measured one (COD 2300448) in space group R-3c."]}, "run_times": {"this_property": ["r²SCAN+SOC single point with band energies (20 atoms, 72 k-points, with a search for the band edges): 2.6 min on 16 vCPUs (AMD EPYC)."]}}